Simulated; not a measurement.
{"formula": "VW", "space_group": "Cmmm", "property": "electric field gradients and quadrupole couplings", "method": {"name": "r²SCAN", "program": "dft", "known_error": "In our tests on 74 crystals, 83 quadrupole couplings of various elements lay typically 10% from the measured ones, and within 25% four times in five, though small ones can be far off."}, "notes": ["The gradients are for atoms at rest. Vzz is the tensor's principal value of largest size. A coupling is the size of eQVzz/h, for the isotope's tabulated quadrupole moment Q (Stone, IAEA, INDC(NDS)-0833, 2021).", "Spin–orbit coupling is left out, which can move the gradients at and beside W. In our tests it moved some heavy elements' by next to nothing, and Bi's in Bi₂Se₃ by over half.", "We haven't compared a gradient at W with measurement, so the known error doesn't cover it."], "caution": "Some of these results are doubtful; see the notes after them.", "values": {"sites": {"V": {"Vzz_1e21_V_per_m2": -1.69, "asymmetry": 0.54, "Vzz_axis": "along c", "isotope": "51V", "quadrupole_coupling_size_MHz": 2.13, "highest_NQR_line_MHz": 0.442}, "W": {"Vzz_1e21_V_per_m2": 10.5, "asymmetry": 0.73}}}, "structure": {"cell": {"a": 3.083, "b": 4.439, "c": 4.265}, "sites": [["V", "2a", 0, 0, 0], ["W", "2c", 0.5, 0, 0.5]], "relaxed_in": "r²SCAN", "starting_structure": "a calculated one from the Materials Project"}, "ground_state": {"method": "r²SCAN", "program": "dft", "energy_above_hull_meV_per_atom": 14, "magnetic_order": "none"}, "notes_on_the_results": {"notes": ["By Löwdin's projections, V's d orbitals hold 3.95 electrons, and dxy + dx²−y² − (dxz + dyz)/2 − dz² is −0.07, with z along the axis of Vzz. These counts move charge from anions to cations, so they compare only between sites with like neighbours, and to about 0.03 electron. A positive imbalance makes Vzz more positive, but uneven p orbitals, which aren't counted, often outweigh it.", "At W, a coarser mesh of k-points may change the gradient by up to a quarter, or by 0.04 × 10²¹ V/m² where it is small.", "The remaining notes are on the crystal's structure and ground state.", "The crystal lies 14 meV per atom above another structure of this formula, one from OQMD in space group Imma."]}, "run_times": {"this_property": ["r²SCAN single point with electric field gradients (2 atoms, 33,696 k-points): 15 s on 16 vCPUs (AMD EPYC).", "r²SCAN single point with electric field gradients (2 atoms, 13,520 k-points): 16 s on 4 vCPUs (AMD EPYC).", "r²SCAN single point (2 atoms, 7,488 k-points): 13 s on 4 vCPUs (AMD EPYC).", "Together these used 5.9 vCPU-minutes."]}}